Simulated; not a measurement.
{"formula": "Li3Sr2YbBiSb2", "space_group": "Amm2", "property": "refractive index and optical absorption", "method": {"name": "r²SCAN+rVV10 by independent particles, moved to HSE06's gap, without excitons, local fields, phonons or spin–orbit coupling", "program": "dft"}, "notes": ["The remaining notes are on the crystal's structure and ground state.", "r²SCAN binds trivalent Yb too weakly, by about 0.6 eV for each Yb atom beyond its usual error, and divalent YbCl₂ by 0.4, in our tests against measurement.", "r²SCAN puts ytterbium's filled 4f states too high, so the real gap may be much wider than r²SCAN's."], "caution": "Some of these results are doubtful; see the notes after them.", "values": {"refractive_index_at_589_nm": null, "onset_of_direct_absorption_at_1_per_μm_eV": null}, "structure": {"cell": {"a": 4.684, "b": 13.276, "c": 7.831}, "sites": [["Li", "2a", 0, 0, 0], ["Li", "4d", 0, 0.1177, 0.3652], ["Sr", "4e", 0.5, 0.2155, 0.024], ["Yb", "2b", 0.5, 0, 0.6635], ["Bi", "2b", 0.5, 0, 0.2535], ["Sb", "4d", 0, 0.1591, 0.7387]], "relaxed_in": "r²SCAN+rVV10", "starting_structure": "a calculated one from the Open Quantum Materials Database"}, "ground_state": {"method": "r²SCAN+rVV10", "program": "dft", "energy_above_hull_meV_per_atom": 27, "magnetic_order": "none"}, "notes_on_the_results": {"notes": ["The unshifted direct gap is under 0.15 eV. The dipoles grow as one over that gap, and a shift doesn't shrink them, so the absorption near the edge can be far too high. So none of the figures in these notes is given as a value.", "Optical spectrum by independent particles, in the DFT code with r²SCAN+rVV10, without excitons, local fields, phonons or spin–orbit coupling. Every transition is moved up by 1.09 eV, which makes the least direct gap 1.16 eV, as in HSE06. That is also its band gap.", "The transition across r²SCAN+rVV10's least direct gap, at Γ, is weak: its Kane energy 2|p|²/m is 0.20 eV, as a mean over polarisations (0.59 along a, 0.02 along b and 0.00 along c). That is summed over the 2 transitions within about 0.03 eV of the lowest. The first one at that point whose mean Kane energy is 1 eV or more lies 1.92 eV higher. But absorption is strong just above that gap, from transitions at other k-points, so this one doesn't describe the edge, which is given no Kane energy.", "Averaged over polarisations, absorption reaches 1 per μm (10⁴ cm⁻¹) at 1.16 eV, which is at the band gap of 1.16 eV, and 10 per μm at 1.16 eV. At 589 nm (2.10 eV) it is 8.9 per μm.", "The polarisations' onsets lie close together: their spread, from where one reaches 1 per μm to where all do, is 0.05 eV.", "Up to 8 eV, the mean ε₂, smoothed by 0.1 eV, has peaks of 3.0 at 2.0 eV and 17 at 4.2 eV.", "With the ions held, the mean permittivity is 9.67 in the static limit, for a long-wave index of 3.11 and a birefringence of 0.531. At 589 nm the mean refractive index is 2.91 (2.60 along a, 2.97 along b and 3.13 along c), with a birefringence of 0.522. That photon's energy lies above the direct gap, so the index there is the real part of a complex one, and can change fast with the wavelength. The mean index doesn't rise from 656 nm to 486, where it is 3.15 and 2.99, so it has no Abbe number.", "Sunlight (AM1.5G) offers 42.1 mA/cm² above the band gap of 1.16 eV, of which a film 500 nm thick on a mirror, with no reflection at its front, absorbs 42.0. With only the radiative loss of a perfect absorber with that gap, the film's efficiency would be 33.4%.", "The shift exceeds the gap that it corrects, so the strength of the absorption near the edge is uncertain. With Bi, spin–orbit coupling could lower the edge by anything from almost nothing to about 1.2 eV, and no value from this spectrum is corrected for that. If p, d or f levels of Bi and Sb form a band edge, spin–orbit coupling mixes them, which can brighten a weak or forbidden transition, though not one that parity forbids. r²SCAN+rVV10 misplaces the f levels of Yb, so the transitions from or to them are unreliable.", "The remaining notes are on the crystal's structure and ground state.", "Spin–orbit coupling takes the ground state's density of states at the Fermi level from 0.00 to 0.29 per eV per atom."], "on_the_method": {"known_error": "Our tests don't cover a spectrum that fails its checks."}}, "run_times": {"this_property": ["HSE06 single point with band energies (9 atoms, 60 k-points, bands at 4 k-points): 1.9 min on 16 vCPUs (Intel Xeon).", "r²SCAN+rVV10 single point with independent-particle optics (9 atoms, 240 k-points, 60-point k-mesh for the optics, 108 bands, k·p interpolation between the k-points): 1.9 min on 4 vCPUs (Intel Xeon).", "r²SCAN+rVV10 single point with independent-particle optics (9 atoms, 240 k-points, 1 k-point for the optics, 28 empty bands): 1.9 min on 4 vCPUs (Intel Xeon).", "Together these used 45 vCPU-minutes."]}}